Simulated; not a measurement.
{"formula": "ZrSnF6", "space_group": "P2/c", "property": "vacancy", "of": {"defect": "Zr vacancy", "charge": 0}, "method": {"name": "r²SCAN+rVV10 supercell, relaxed in a fixed cell", "program": "dft", "known_error": "In 25 pure metals the vacancy's energy was 0.3 eV from the measured one on average and up to 1.1 eV off, and five vacancies other than O's in compounds with a gap were 0.2 to 1.1 eV too low; no alloy or metallic compound was checked, and of magnetic compounds only two oxides, whose O vacancies were 0.3 and 0.9 eV too high."}, "notes": ["Only the neutral defect was calculated, though in a crystal with a gap a charged one may cost less.", "The values leave out spin–orbit coupling.", "The remaining notes are on the crystal's structure and ground state.", "The gap of a halide in r²SCAN+rVV10 is typically 25 to 35% too narrow, by our tests."], "caution": "The crystal's structure or ground state is in some doubt; see the notes after the results.", "structure": {"cell": {"a": 6.614, "b": 5.128, "c": 7.319, "beta": 120.01}, "sites": [["Zr", "2e", 0, 0.02, 0.25], ["Sn", "2f", 0.5, 0.5294, 0.25], ["F", "4g", 0.1074, 0.1955, 0.0262], ["F", "4g", 0.2351, 0.3075, 0.4157], ["F", "4g", 0.3083, 0.1689, 0.8099]], "relaxed_in": "r²SCAN+rVV10", "starting_structure": "a measured one from the Crystallography Open Database"}, "values": {"formation_energy_with_its_atom_put_in_its_element_eV": null, "element_as": null, "change_of_net_moment_muB": null}, "ground_state": {"method": "r²SCAN+rVV10", "program": "dft", "energy_above_hull_meV_per_atom": 0, "magnetic_order": "none"}, "notes_on_the_results": {"notes": ["Its energy isn't settled. Of the 53 atoms over 5.1 Å away, it moves 1 by more than the 0.5 Å that is allowed. The largest such move is Zr's 0.55 Å, so the supercell may be too small for it, or the crystal unstable. With the atom put back, the supercell doesn't return to the crystal's state, but stays 3.40 eV above it. In a supercell of 96 atoms that repeats every 10.3 Å, the calculation gave 11.92 eV for the vacancy, against ω-Zr (space group P6/mmm, lower in r²SCAN+rVV10 than its usual form). Relaxed again without the vacancy, the supercell stays 3.40 eV above the undistorted crystal, so the vacancy is set against the undistorted one, with only 0.05 eV taken off for that. A lone vacancy's energy in this crystal may be very different, so nothing here counts as a value. A learned potential (PET-OMat) gave DFT its first guess. Ten further starting structures for DFT had a new bond or two between the vacancy's anions, or one anion moved into the empty site. Those gave no clearly lower form.", "The remaining notes are on the crystal's structure and ground state.", "Only estimates put some other structures of this formula higher, so one may still be lower. They rest partly on a stored DFT result in the DFT code's r²SCAN, shifted by a fit to the scale of the DFT code's r²SCAN+rVV10, and partly on a structure that a learned potential relaxed, and DFT didn't."]}, "run_times": {"this_property": ["The learned potential PET-OMat, relaxations of a supercell with a vacancy (95 atoms, 1 defect position): 2.2 min on 16 vCPUs (Intel Xeon).", "r²SCAN+rVV10 relaxation in a fixed cell, 13 runs (6 k-points): from 53 s (95 atoms, 9 steps) to 4.3 min (95 atoms, 39 steps) on 16 vCPUs (AMD EPYC), summing to 35 min.", "r²SCAN+rVV10 single point, 27 runs: from 26 s (95 atoms, 6 k-points) to 84 s (95 atoms, 6 k-points, spin-polarised) on 16 vCPUs, summing to 20 min.", "r²SCAN+rVV10 single point, 2 runs (16 atoms): 8 s (36 k-points) and 13 s (96 k-points) on 4 vCPUs (AMD EPYC).", "Together these used 15 vCPU-hours.", "Its runs, timed or not, include those on the perfect crystal, but not any shared ones behind its element's energy."]}}